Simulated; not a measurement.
{"formula": "YAuPb", "space_group": "F-43m", "property": "Seebeck coefficient against doping and temperature", "of": {"carriers": "holes"}, "method": {"name": "Boltzmann equation at a constant relaxation time, on HSE06's bands with spin–orbit coupling, as our own script fitted them to its levels and r²SCAN's", "program": "The DFT code and BoltzTraP2 26.3.1", "known_error": "In our tests on five undoped semimetals at 300 K, it had the wrong sign in two, and missed the measured coefficients by 8 to 79 μV/K, while it gave another, Fe₂VAl, a false gap of about 1 eV. In later tests with the DFT code on ScAs and WSi₂, whose bands overlap by over 1 eV, it had the right signs, and missed their small coefficients by up to 7 μV/K. Our only test on a doped crystal whose bands overlap by over 0.1 eV in r²SCAN was Cu₃SbSe₄, which is really a semiconductor, and there it missed measured coefficients by up to 370 μV/K."}, "notes": ["BoltzTraP2 interpolated the bands from 346 k-points that symmetry leaves distinct, and misses further points near the edges by about 1 meV.", "Each mass is that of one parabolic band with as many holes and the same conductivity or Seebeck coefficient. Those are of the holes alone, and count the undoped crystal's own among them.", "While one sign of carrier conducts, the coefficient depends on how the relaxation time changes with energy, and not on its length. The second set of values has scattering in proportion to the density of states, which in doped crystals missed measurements by more, nearly always falling short, and sometimes had the wrong sign. Among undoped semimetals it had the measured sign in CoSi, NbP, NbAs, TaAs and ScAs, but on r²SCAN's bands not in Fe₂VAl.", "Doping only moves the Fermi level in the static crystal's bands, which is crude at 10²¹ per cm³. Phonon drag and polarons are left out, and whether the crystal can be so doped or so heated isn't calculated."], "caution": "Some of these results are doubtful; see the notes after them.", "values": {"net_doping_per_cm3": [1e+18, 1e+19, 1e+20, 1e+21], "seebeck_coefficient_microvolt_per_K": {"300 K": [-30, -25, 30, 18], "600 K": [-39, -34, 18, 37], "900 K": [-46, -42, 1, 54]}, "seebeck_coefficient_with_scattering_by_density_of_states_microvolt_per_K": {"300 K": [54, 58, 41, 2], "600 K": [41, 43, 46, 4], "900 K": [32, 33, 39, 7]}, "conductivity_over_relaxation_time_1e18_per_ohm_m_s": {"300 K": [9.2, 9.0, 9.8, 53], "600 K": [13, 13, 13, 52], "900 K": [18, 18, 18, 51]}, "undoped_seebeck_coefficient_microvolt_per_K": {"300 K": -31, "600 K": -40, "900 K": -46}, "undoped_seebeck_coefficient_with_scattering_by_density_of_states_microvolt_per_K": {"300 K": 54, "600 K": 41, "900 K": 31}, "undoped_conductivity_over_relaxation_time_1e18_per_ohm_m_s": {"300 K": 9.2, "600 K": 13, "900 K": 18}, "undoped_carriers_of_each_sign_per_cm3": {"300 K": 6e+19, "600 K": 8.9e+19, "900 K": 1.3e+20}, "fermi_level_below_the_valence_band_top_eV": {"300 K": [0.12, 0.12, 0.18, 0.61], "600 K": [0.14, 0.14, 0.19, 0.6], "900 K": [0.16, 0.16, 0.2, 0.59]}, "conductivity_mass_in_electron_masses": {"300 K": [0.31, 0.31, 0.33, 0.53], "600 K": [0.34, 0.34, 0.36, 0.54], "900 K": [0.38, 0.38, 0.4, 0.55]}, "seebeck_mass_in_electron_masses": {"300 K": [0.42, 0.41, 0.41, 0.61], "600 K": [0.43, 0.43, 0.44, 0.61], "900 K": [0.46, 0.46, 0.47, 0.61]}, "highest_power_factor_over_relaxation_time_1e10_W_per_m_K2_s": {"300 K": 2.1, "600 K": 7.4, "900 K": 15}, "doping_at_that_power_factor_per_cm3": {"300 K": 3e+20, "600 K": 5e+20, "900 K": 8e+20}, "seebeck_coefficient_at_that_power_factor_microvolt_per_K": {"300 K": 33, "600 K": 50, "900 K": 58}, "overlap_of_these_bands_eV": 0.13}, "structure": {"cell": {"a": 6.796}, "sites": [["Y", "4a", 0, 0, 0], ["Au", "4c", 0.25, 0.25, 0.25], ["Pb", "4b", 0.5, 0.5, 0.5]], "relaxed_in": "r²SCAN", "starting_structure": "a measured one from the Crystallography Open Database"}, "ground_state": {"method": "r²SCAN", "program": "dft", "energy_above_hull_meV_per_atom": 0, "magnetic_order": "none"}, "notes_on_the_results": {"notes": ["The bands are r²SCAN's, corrected by a fit to HSE06's own levels at 53 k-points. Near the edges the fit misses a point that is left out of it by about 3 meV, on average.", "The bands have an overlap of 0.13 eV, against an overlap of 0.12 eV in r²SCAN with spin–orbit coupling. A narrow gap or an overlap can change much with the method, and these results with it.", "Within 0.3 eV of their top, the valence bands have maxima at Γ (one valley) and at Γ (one valley, 0.30 eV lower).", "If the real crystal has a gap, even HSE06 may leave it too narrow or closed, since the structure was relaxed without one, which can move the bonds that set it.", "The undoped crystal's own electrons and holes change the coefficient by 10 μV/K or more up to 10²⁰ per cm³ at 300 K, up to 10²⁰ at 600 K and up to 10²⁰ at 900 K, and the second set's often at heavier doping and lower temperature too. Those values, of which some even have their sign reversed, hang on the overlap, and on giving electrons and holes the same relaxation time.", "The undoped values hang on the overlap, and the coefficient above all on the assumption that electrons and holes have the same relaxation time. At 300, 600 and 900 K the two sets disagree even in its sign, so the bands alone don't settle it.", "The highest power factor is sought among the dopings of 10¹⁷ to 10²¹ per cm³ that give the coefficient the carriers' own sign, and leave the Fermi level within 0.5 eV of the overlap. At 300, 600 and 900 K its coefficient is under 100 μV/K in size, so the carriers' own conduction of heat would leave a poor thermoelectric.", "The remaining notes are on the crystal's structure and ground state.", "The ground state's bands, in r²SCAN, touch or overlap only slightly, and that functional can close a real gap.", "Spin–orbit coupling takes the ground state's density of states at the Fermi level from 0.03 to 0.07 per eV per atom."]}, "run_times": {"this_property": ["r²SCAN+SOC single point with band energies, 6 runs (3 atoms, 9×9×9 k-mesh): from 20 s (bands at 5 k-points) to 41 s (bands at 94 k-points) on 4 vCPUs (Intel Xeon), summing to 2.5 min.", "r²SCAN+SOC single point with band energies (3 atoms, 9×9×9 k-mesh, bands at 130 k-points): 18 s on 16 vCPUs (Intel Xeon).", "Gaussian-process model of a hybrid's correction to the bands, 3 runs: 2 s each on 4 vCPUs (AMD EPYC), summing to 6 s.", "HSE06+SOC single point with band energies, 2 runs (3 atoms, 5×5×5 k-mesh, light settings): 34 s (bands at 24 k-points) and 70 s (bands at 19 k-points) on 16 vCPUs.", "BoltzTraP2, band interpolation and Boltzmann transport (3 atoms, 10 bands, 346 irreducible k-points): 25 s on 4 vCPUs (AMD EPYC).", "BoltzTraP2, band interpolation and search for valleys (3 atoms, 10 bands, 346 irreducible k-points): 27 s on 4 vCPUs (AMD EPYC).", "Together these used 47 vCPU-minutes."]}}